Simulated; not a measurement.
{"formula": "HfNbMn2", "space_group": "P4/mmm", "property": "optical response and colour of a metal", "method": {"name": "r²SCAN", "program": "dft", "known_error": "In our tests on 21 metals, its reflectance near 633 nm missed the measured one by 4 percentage points in the median, but by 19 to 28 in copper, TiN and AuAl₂, and in an earlier test by 38 in VN."}, "notes": ["The spectrum is that of independent particles, without local fields or spin–orbit coupling. The free electrons' damping isn't calculated, but taken as 0.1 eV. The transitions between bands are smeared by 0.1 eV, and their lifetimes, which would smooth peaks and dips, are left out.", "A reflectance is a flat surface's at normal incidence, and the colour is that of its mirror reflection in daylight. They and ε are means over polarisations. The film is free-standing and has that mean ε, and the sunlight is AM1.5G. The sphere is far smaller than the wavelength, and a value for a range is a mean over photon energy.", "These are the figures of the magnetic order that is given, and can change much with that order. The plasma energy and colour can be far off if the moments are false.", "The lowest plasmon is taken as the first energy at which ε₁ rises through zero with an ε₂ under 2, or under 5 if that zero is sharp. The strongest peak of energy loss can lie far higher. Over 8 eV ε₁ often grazes zero, so the plasmon can be many eV wide, and another zero could have counted. Its energy hasn't been tested against measurement.", "The remaining notes are on the crystal's structure and ground state.", "r²SCAN can give a metal moments that are too large, or that the real one lacks, and can choose the wrong order.", "r²SCAN's large moments on Mn made several metals' volumes over 5% too large in our tests."], "caution": "The crystal's structure or ground state is in some doubt; see the notes after the results.", "values": {"unscreened_plasma_energy_of_free_electrons_eV": 2.84, "least_unscreened_plasma_energy_over_polarisations_eV": 2.03, "polarisation_of_plasmon_and_onset": "across c", "lowest_plasmon_eV": 16.34, "interband_onset_eV": null, "reflectance_percent": {"450 nm": 63, "550 nm": 65, "633 nm": 62, "650 nm": 61}, "permittivity_at_633_nm": {"ε1": 8.8, "ε2": 40}, "interband_ε2": {"0.5 eV": 47, "0.75 eV": 39, "1 eV": 32, "1.25 eV": 28, "1.5 eV": 28, "2 eV": 40, "3 eV": 15, "5 eV": 9.1}, "colour_CIELAB": {"L*": 84, "a*": -3, "b*": 1, "C*": 3}, "sunlight_absorbed_by_an_opaque_piece_percent": 40, "daylight_through_a_10_nm_film_percent": 11, "width_of_hyperbolic_range_eV": 0.0, "absorption_of_a_small_sphere_in_water_um2_per_um3": {"400 to 700 nm": 11, "700 to 1350 nm": 3.5}, "mean_interband_ε2_from_800_to_2500_nm": 34}, "structure": {"cell": {"a": 4.161, "c": 3.932}, "sites": [["Hf", "1a", 0, 0, 0], ["Nb", "1c", 0.5, 0.5, 0], ["Mn", "2e", 0, 0.5, 0.5]], "relaxed_in": "r²SCAN", "starting_structure": "a calculated one from the Alexandria database"}, "ground_state": {"method": "r²SCAN", "program": "dft", "energy_above_hull_meV_per_atom": 129, "magnetic_order": "antiferromagnetic"}, "notes_on_the_results": {"notes": ["The free electrons' plasma energy is 2.84 eV (3.2 across c and 2.0 along c). The plasmon is given for light polarised across c, where the crystal conducts best. That polarisation's ε₁ first rises through zero at 0.66 eV, but with an ε₂ of 47 that is too damped to count as a plasmon. The lowest zero that is sharp, or has little loss, is the plasmon at 16.34 eV.", "Up to 8 eV, the mean ε₂ of the transitions between bands has a local peak of 40 at 2.0 eV. For light polarised across c, the ε₂ of the transitions between bands is already over 1 at 0.3 eV, the lowest energy that is looked at, so no onset is given. A clear window, in which it stays under 1 just above the plasmon, is looked for only where the plasmon lies under 5 eV.", "At 633 nm, depending on the polarisation, it reflects 60% across c and 64% along c, a contrast of 4 points.", "The absorption of a small sphere of it in water has no strong, clear peak between 0.5 and 5 eV, but rises to 56 μm² per μm³ by 5 eV. The sphere's plasmon needs ε₁ near −3.5 and a small ε₂.", "From 0.3 eV, the lowest energy that is looked at, to 0.65 eV, ε₁ is negative for one polarisation and positive for another, and that is the widest of several such stretches. But to count as hyperbolic it has to be larger in size than ε₂ in both, and no such range is 0.05 eV wide. Within that stretch it comes nearest at 0.51 eV, where ε is −13 + 55i across c and 11 + 47i along c.", "The remaining notes are on the crystal's structure and ground state.", "The crystal's relaxation moved far from the starting structure."]}, "run_times": {"this_property": ["r²SCAN single point with independent-particle optics (8 atoms, 648 k-points, 324-point k-mesh for the optics, 151 bands, k·p interpolation between the k-points, spin-polarised): 4.7 min on 4 vCPUs (Intel Xeon)."]}}